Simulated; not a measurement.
{"series": "Knocking atoms off Si₀.₅Ge₀.₅(100)-(2×1), with one H on each dimer atom, then modified (added HCl: 4 in the cell, or 3.3 per nm²), along the normal", "what_changes": "the kicked atoms", "about": "These values are gathered from the members' own records, and the series may have further members that aren't given here. A pair of members is compared in the methods that have both. The methods disagree on it if two put it in opposite orders, each by more than any stated margin, and it's otherwise too close to tell if one is within that margin. Signs are counted likewise. A percentage is null where the mean size is within the margin. Agreement between methods doesn't show that they're right.", "quantities": [{"quantity": "the least kick that takes it off, in eV", "methods_and_checks": ["Molecular dynamics in r²SCAN in VASP, on few k-points, with each threshold found to within 3%. Where surfaces are compared, each has one site, chosen for its few bonds to the host, and beside a foreign atom if any is. It needn't be the easiest site. A group's atoms all get the same velocity, and the threshold for a recoil of just one of them could be quite different. A sample was searched again in other functionals. Three thresholds in r²SCAN were checked against electron-beam damage. A threshold's largest part is the energy to free an atom, which was checked by 24 elements' cohesive energies, without zero-point or spin–orbit terms. In r²SCAN those are a mean of 0.36 eV (6%) off, and the differences between elements 0.51 eV (25%), of which 94% have the right sign. The three thresholds meet the marks that were set beforehand, and those differences miss theirs, of 20%. Neither check has a surface of this sort, so it's unchecked."], "members": [{"member": "Cl from atom 70, with 1 bond to Si", "note": "Cl₃Si leaves.", "r²SCAN": 4.19}, {"member": "GeHSiCl₃ from atom 65, with 2 bonds to Ge and Si", "note": "A weaker kick tears the group apart, so this doesn't show how strongly its leading atom is held. Its own record lists doubts.", "r²SCAN": 9.81}, {"member": "GeH₂ from atom 63, with 2 bonds to Ge", "r²SCAN": 5.0}, {"member": "H from atom 73, with 1 bond to Ge", "r²SCAN": 3.25}, {"member": "Si from atom 62, with 4 bonds to Cl and Ge", "note": "A kick of 11.25 eV took the Si off, as SiCl₃. After the three weaker ones, down to 9.061 eV, that molecule came clear too, with 0.6 to 1.2 eV along the normal. The binding that remains depends so much on where in its vibration the flight is stopped that those are undecided. No weaker kick was tried, and the threshold may be much lower."}, {"member": "SiCl₃ from atom 62, with 1 bond to Ge", "r²SCAN": 3.97}, {"member": "SiHCl from atom 79, with 2 bonds to Ge", "note": "Its own record lists doubts.", "r²SCAN": 5.8}]}, {"quantity": "the frozen removal energy, in eV", "methods_and_checks": ["In VASP, on few k-points. The energy to take the kicked atoms far away with every atom frozen, theirs and the slab's, as single points on the r²SCAN structure. The slab and the free atoms are each neutral, and each the lowest that a few starting spins led to. The other methods start from r²SCAN's electronic states, and only rVV10 has long-range dispersion. Nothing relaxes, so it's more than a desorption energy. It can't be measured."], "members": [{"member": "Cl from atom 70, with 1 bond to Si", "r²SCAN": 4.44, "r²SCAN+rVV10": 4.52, "PBEsol": 4.69, "RPBE": 4.17, "HSE06": 4.44}, {"member": "GeHSiCl₃ from atom 65, with 2 bonds to Ge and Si", "note": "Its own record lists doubts.", "r²SCAN": 4.34, "r²SCAN+rVV10": 4.8, "PBEsol": 4.33, "RPBE": 3.16, "HSE06": 4.18}, {"member": "GeH₂ from atom 63, with 2 bonds to Ge", "r²SCAN": 4.26, "r²SCAN+rVV10": 4.48, "PBEsol": 4.23, "RPBE": 3.33, "HSE06": 4.23}, {"member": "H from atom 73, with 1 bond to Ge", "r²SCAN": 3.18, "r²SCAN+rVV10": 3.2, "PBEsol": 3.18, "RPBE": 2.96, "HSE06": 3.16}, {"member": "Si from atom 62, with 4 bonds to Cl and Ge", "r²SCAN": 12.32, "r²SCAN+rVV10": 12.45, "PBEsol": 12.39, "RPBE": 11.12, "HSE06": 12.56}, {"member": "SiCl₃ from atom 62, with 1 bond to Ge", "r²SCAN": 2.74, "r²SCAN+rVV10": 3.05, "PBEsol": 2.81, "RPBE": 2.13, "HSE06": 2.67}, {"member": "SiHCl from atom 79, with 2 bonds to Ge", "note": "Its own record lists doubts.", "r²SCAN": 4.04, "r²SCAN+rVV10": 4.34, "PBEsol": 3.95, "RPBE": 2.94, "HSE06": 3.93}], "agreement": {"margin": 0.1, "all methods": {"on_each_member's_sign": {"agree": 7, "disagree": 0}, "on_each_pair's_order": {"agree": 17, "disagree": 2, "too_close_to_tell": 2}}, "r²SCAN+rVV10 against r²SCAN": {"on_each_member's_sign": {"agree": 7, "disagree": 0}, "on_each_pair's_order": {"agree": 18, "disagree": 0, "too_close_to_tell": 3}, "mean_difference": 0.217, "mean_absolute_difference_as_percent_of_the_mean_size": 4.3, "mean_absolute_difference_in_changes_between_members_as_percent_of_their_mean_size": 6.2}, "PBEsol against r²SCAN": {"on_each_member's_sign": {"agree": 7, "disagree": 0}, "on_each_pair's_order": {"agree": 19, "disagree": 0, "too_close_to_tell": 2}, "mean_difference": 0.0371, "mean_absolute_difference_as_percent_of_the_mean_size": 1.5, "mean_absolute_difference_in_changes_between_members_as_percent_of_their_mean_size": 4.1}, "RPBE against r²SCAN": {"on_each_member's_sign": {"agree": 7, "disagree": 0}, "on_each_pair's_order": {"agree": 18, "disagree": 0, "too_close_to_tell": 3}, "mean_difference": -0.787, "mean_absolute_difference_as_percent_of_the_mean_size": 15.6, "mean_absolute_difference_in_changes_between_members_as_percent_of_their_mean_size": 16.6}, "HSE06 against r²SCAN": {"on_each_member's_sign": {"agree": 7, "disagree": 0}, "on_each_pair's_order": {"agree": 19, "disagree": 0, "too_close_to_tell": 2}, "mean_difference": -0.0214, "mean_absolute_difference_as_percent_of_the_mean_size": 1.8, "mean_absolute_difference_in_changes_between_members_as_percent_of_their_mean_size": 4.7}}}]}